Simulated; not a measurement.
{"formula": "Li3SmY2Se6", "space_group": "C2/m", "property": "effective masses", "method": {"name": "r²SCAN without spin–orbit coupling or phonons, as the bare bands' conductivity masses, averaged over each edge's carriers at 300 K", "program": "Our DFT code and BoltzTraP2 26.3.1", "known_error": "We have no test with 4f electrons in the core, and in our tests against HSE06 with spin–orbit coupling, r²SCAN's mean masses were 8% off for the electrons of 12 semiconductors and 13% off for the holes of nine, which were mostly too light."}, "notes": ["A carrier's mass is the harmonic mean over directions.", "The distance to the next band is the least at one k-point, among the states within 0.1 eV of the edge.", "Real 4f levels, which are left out, can lie within the gap, and then take the place of a band edge.", "Coordinates of k are in the reciprocal axes of the conventional cell.", "The remaining notes are on the crystal's structure and ground state.", "Sm is calculated as trivalent, with its 4f electrons held in the core, so their moment and levels are left out. Its PAW file is pslibrary's, regenerated with an added f projector that was set by agreement with VASP.", "Sm's empty 4f level may really lie below the conduction band, and narrow the gap.", "The gap in r²SCAN is typically 20 to 30% too narrow, by our tests."], "values": {"electron_mass_mₑ": 0.46, "electron_masses_by_direction_mₑ": {"along b": 0.43, "along a": 0.43, "normal to the ab plane": 0.54}, "electron_density_of_states_mass_mₑ": 1.2, "effective_density_of_conduction_states_at_300_K_per_cm3": 3.2e+19, "conduction_bottom_at": "zone-boundary point k = (0, 1, 0)", "distance_to_the_next_conduction_band_eV": 0.53, "hole_mass_mₑ": 0.77, "hole_masses_by_direction_mₑ": {"normal to the ab plane": 0.35, "along b": 1.9, "along a": 1.9}, "hole_density_of_states_mass_mₑ": 2.0, "effective_density_of_valence_states_at_300_K_per_cm3": 7e+19, "valence_top_at": "Γ", "distance_to_the_next_valence_band_eV": 0.07}, "structure": {"cell": {"a": 7.084, "b": 12.27, "c": 6.917, "beta": 109.95}, "sites": [["Li", "2a", 0, 0, 0], ["Li", "4g", 0, 0.3318, 0], ["Sm", "2d", 0, 0.5, 0.5], ["Y", "4h", 0, 0.1666, 0.5], ["Se", "4i", 0.2463, 0, 0.7535], ["Se", "8j", 0.2467, 0.1691, 0.2474]], "relaxed_in": "r²SCAN", "starting_structure": "a calculated one from the Alexandria database"}, "ground_state": {"method": "r²SCAN", "program": "our DFT code", "energy_above_hull_meV_per_atom": 1, "magnetic_order_without_4f_moments": "none"}, "run_times": {"this_property": ["Our DFT code, r²SCAN single point with band energies, 6 runs (12 atoms, 36 k-points): from 11 s (bands at 64 k-points) to 23 s (bands at 320 k-points) on 16 vCPUs (Intel Xeon), summing to 1.8 min.", "Our DFT code, r²SCAN single point with band energies (12 atoms, 36 k-points, bands at 1 k-point): 17 s on 4 vCPUs (Intel Xeon).", "BoltzTraP2, band interpolation and Boltzmann transport (12 atoms, 5 bands, 717 irreducible k-points): 29 s on 4 vCPUs (AMD EPYC).", "Together these used 32 vCPU-minutes."]}}